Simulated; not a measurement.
{"formula": "MnHfF6", "space_group": "Fm-3m", "property": "altermagnetism and spin splitting", "method": {"name": "r²SCAN+U (U = 1.7 eV on Mn)", "program": "dft", "known_error": "Its classing of a given order agreed with a second analysis for all 137 antiferromagnets in our tests, so it is as sure as the calculated order and structure."}, "notes": ["In the calculated order, spins are opposed in half of the Mn–Mn pairs at 5.81 Å and in all at 8.22 Å. The real crystal's pattern can be another.", "The values leave out spin–orbit coupling.", "The remaining notes are on the crystal's structure and ground state.", "In our tests on five chlorides and bromides, the gap in r²SCAN with a U was up to 1.5 eV too narrow. We have tested no fluoride, whose gap may be several eV too narrow.", "r²SCAN+U can choose the wrong magnetic order, or give one to a crystal that really has none."], "values": {"is_altermagnet": false, "largest_spin_moment_within_a_sphere_μB": 4.29}, "structure": {"cell": {"a": 8.224}, "sites": [["Mn", "4a", 0, 0, 0], ["Hf", "4b", 0.5, 0.5, 0.5], ["F", "24e", 0.2567, 0, 0]], "relaxed_in": "r²SCAN+U (U = 1.7 eV on Mn)", "starting_structure": "a calculated one from the Materials Project"}, "ground_state": {"method": "r²SCAN+U", "program": "dft", "energy_above_hull_meV_per_atom": 0, "magnetic_order": "antiferromagnetic"}, "notes_on_the_results": {"notes": ["It isn't an altermagnet, since a translation takes one spin's atoms to the other's, which makes the two spins' bands the same at every k-point. None of the orders that were searched is one."]}}